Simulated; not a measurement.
{"formula": "TlInCr2O8", "space_group": "C2/m", "property": "effective masses", "method": {"name": "r²SCAN without spin–orbit coupling or phonons, as the bare bands' conductivity masses, averaged over each edge's carriers at 300 K", "program": "The DFT code and BoltzTraP2 26.3.1", "known_error": "In our tests against HSE06 with spin–orbit coupling, r²SCAN's mean masses were 8% off for the electrons of 12 semiconductors and 13% off for the holes of nine, which were mostly too light."}, "notes": ["A carrier's mass is the harmonic mean over directions.", "The distance to the next band is the least at one k-point, among the states within 0.1 eV of the edge.", "Coordinates of k are in the reciprocal axes of the conventional cell.", "The remaining notes are on the crystal's structure and ground state.", "In a chromate or an alkali metal's vanadate, the gap in r²SCAN can be too wide, as four were by 15 to 23% in our tests."], "values": {"electron_mass_mₑ": 2.9, "electron_masses_by_direction_mₑ": {"along a": 2.1, "along b": 2.5, "normal to the ab plane": 6.8}, "electron_density_of_states_mass_mₑ": 4.8, "effective_density_of_conduction_states_at_300_K_per_cm3": 2.6e+20, "conduction_bottom_at": "near k = (1, 0.28, 0)", "distance_to_the_next_conduction_band_eV": 0.27, "hole_mass_mₑ": 2.6, "hole_masses_by_direction_mₑ": {"along c": 0.91, "along b": 20, "normal to the bc plane": 44}, "hole_density_of_states_mass_mₑ": 9.1, "effective_density_of_valence_states_at_300_K_per_cm3": 6.9e+20, "valence_top_at": "near k = (0.48, 0.06, −0.47)", "distance_to_the_next_valence_band_eV": 0.16}, "structure": {"cell": {"a": 8.807, "b": 5.675, "c": 7.948, "beta": 95.35}, "sites": [["Tl", "2a", 0, 0, 0], ["In", "2c", 0, 0, 0.5], ["Cr", "4i", 0.3793, 0, 0.7101], ["O", "4i", 0.2417, 0, 0.5569], ["O", "4i", 0.3158, 0, 0.8917], ["O", "8j", 0.0148, 0.2586, 0.306]], "relaxed_in": "r²SCAN", "starting_structure": "a calculated one, made by putting other elements into a structure from the Materials Project or the Crystallography Open Database and relaxing it with the learned potential PET-OMat"}, "ground_state": {"method": "r²SCAN", "program": "dft", "energy_above_hull_meV_per_atom": 0, "magnetic_order": "none"}, "run_times": {"this_property": ["r²SCAN single point with band energies, 2 runs (12 atoms, 48 k-points): 5 s (bands at 2 k-points) and 12 s (bands at 82 k-points) on 4 vCPUs (AMD EPYC).", "r²SCAN single point with band energies, 4 runs (12 atoms, 48 k-points): from 8 s (bands at 259 k-points) to 15 s (bands at 320 k-points) on 16 vCPUs (AMD EPYC), summing to 48 s.", "BoltzTraP2, band interpolation and Boltzmann transport (12 atoms, 7 bands, 583 irreducible k-points): 9 s on 4 vCPUs (AMD EPYC).", "Together these used 15 vCPU-minutes."]}}